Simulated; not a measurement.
{"step": "Mo(cyclo[CCHCHCHCH])(Cp)* → Mo(Cp)* + cyclo[CCHCHCHCH]*", "abbreviations": {"Cp": "cyclopentadienyl, C5H5"}, "face": "Mo₅Si₃(110)", "about": "Part of a network of reactions for the thermal atomic layer deposition of Mo5Si3 on itself. The slab was cut from the crystal at rev-vdW-DF2's lattice (a = 9.661, c = 4.905 Å), and is 6.8 Å thick, with its lowest 39% of atoms held and Si outermost. In rev-vdW-DF2 it had the lowest surface energy of 18 endings of 3 low-index faces that aren't polar, each in its smallest cell, at chemical potentials midway between those of the film's equilibria with its two neighbouring solids. In rev-vdW-DF2's tests of this slab with Cl, CO and an adatom, a finer k-mesh than the energies' moved an energy of adsorption by up to 0.01 eV (0.7%), a wider cell (where the site was the same) by 0.010 eV (0.5%), and more held layers by 0.11 eV (5.8%), where the percentages are of those energies' mean size.", "method": "Plane-wave PAW DFT in our DFT code. rev-vdW-DF2 made the structures and vibrations, from starts that learned potentials proposed, and r²SCAN+rVV10, optB88-vdW and RPBE are single points on those structures. optB88-vdW is close kin to rev-vdW-DF2, so their agreement shows little, and RPBE has no dispersion, so it binds large fragments too weakly. A star marks what is adsorbed. Each fragment is alone in its cell on a clean face, where a film that grows is crowded and rough. Energies are electronic, with no zero-point energy unless they say so. The slab is Mo50Si40, with its lowest 35 atoms held, in a cell of 1.68 nm² by 25 Å, with a dipole correction. Its k-mesh is 2×2 shifted for structures and 3×3 shifted for energies, which are extrapolated from a Gaussian smearing of 0.2 eV. Each energy had a search for lower electronic states. rev-vdW-DF2's also tested for a magnet, and the other methods have spin only where it found one. Wavenumbers are with the slab held still, so by the reduced mass the stretch of a bond to one of its atoms is too low, by up to about half where that atom is much the lighter. Reactants and products are each at their lowest found, and apart, from runs that aren't among those timed here. Atoms count as bonded within 1.22 times the sum of their covalent radii plus 0.1 Å, and hollows of different stacking aren't told apart.", "search": "The learned potential PET-MAD began 32 scans, and refined the lowest, which it also tried at 24 other places. Another learned potential climbed from 32 copies of the lowest tops. DFT tried 3 of the lowest paths, and a lower one may exist. Moves between sites and conformers are taken to be faster than the step. One calculator jumped between all these structures, which is the likely cause of any warning on its trajectory's energy.", "known_errors": ["Against 15 barriers of small molecules on Ru, Rh, Ir and NiAl, derived from measurements (three are those of functionals that match molecular beams, one of them RPBE), the mean absolute error was 0.41 eV (46% of the mean size) in rev-vdW-DF2, 0.50 (55%) in r²SCAN+rVV10, 0.35 (39%) in optB88-vdW and 0.16 (18%) in RPBE. On average rev-vdW-DF2 put the 7 from the gas 0.56 eV (77%) too low, the 5 splittings on the surface 0.29 eV (31%) too low and the 3 recombinations 0.28 eV (22%) too high. In rev-vdW-DF2, 29 differences between them of over 0.2 eV (0.87 on average) were 58% off, and 86% had the right sign. So rev-vdW-DF2 missed our pass mark (0.2 eV and 25%, with differences under 50% off and 85% right in sign). RPBE met it. Trends between faces are barely tested. No measured case had a halogen, a precursor or a large ligand, or was on Mo or a silicide.", "In all 26 whole reactions that were checked against tabulated enthalpies (of metal halides, carbonyls and RuO₄), all four methods put the way from the gaseous precursor to the film too far uphill, by a mean 1.6 to 1.9 eV a molecule (47% to 57% of the mean size). Their spread doesn't show this error, and how it's shared among the steps is unknown.", "A random 162 steps were searched again on PET-MAD alone, about three times as hard and from another seed. In rev-vdW-DF2 its top was over 0.1 eV lower (about 14% of a typical barrier) in 24, and that much higher in 11. Only 10 of the lower ones were converged saddles that lead to the products, and those were at most 0.5 eV lower.", "As a test of the program alone, VASP made r²SCAN+rVV10 single points on the same structures for 1099 steps of smaller fragments without spin. Its barriers differed from our DFT code's by a mean 0.004 eV (0.6% of their mean size), and by at most 0.03."], "outcome": "The top is a saddle that was converged on DFT's forces, with a negative curvature along its mode. DFT relaxations from its two sides gave the structures before and after it. Those could stop at 0.05 eV/Å, so either may be a shelf and no true minimum.", "top_above_the_reactants_eV": {"rev-vdW-DF2": 0.86, "r²SCAN+rVV10": 0.98, "optB88-vdW": 0.88, "RPBE": 1.11, "range": "0.25 eV, 26% of their mean size (0.12 eV without RPBE)"}, "reaction_energy_eV": {"rev-vdW-DF2": -0.04, "r²SCAN+rVV10": -0.15, "optB88-vdW": -0.01, "RPBE": -0.11, "range": "0.14 eV, of values near zero (0.14 eV without RPBE)", "signs": "too near zero to tell"}, "rates": {"about": "By transition-state theory, at kT/h over the highest in free energy of the top and the two sides, with no tunnelling, diffusion or count of equivalent paths. Where two fragments meet, a constant is per site, and is to be multiplied by both coverages. The adsorbate's atoms vibrate harmonically on a rigid slab, with imaginary modes and those under 50 cm⁻¹ raised to that, which understates the entropy of what is loosely bound.", "°C": [200, 300, 400], "forward": {"rev-vdW-DF2_zero_point_change_to_the_top_eV": -0.05, "rev-vdW-DF2_prefactor_over_the_top_at_300_°C_per_s": "6.9e+12", "log10_rate_constant_per_s": {"rev-vdW-DF2": [4.2, 5.7, 6.8], "r²SCAN+rVV10": [2.9, 4.7, 5.9], "optB88-vdW": [4.0, 5.6, 6.7], "RPBE": [1.6, 3.6, 5.0], "range": [2.6, 2.1, 1.8], "range_without_RPBE": [1.3, 1.0, 0.9]}}, "backward": {"rev-vdW-DF2_zero_point_change_to_the_top_eV": -0.03, "rev-vdW-DF2_prefactor_over_the_top_at_300_°C_per_s": "4.4e+12", "log10_rate_constant_per_s": {"rev-vdW-DF2": [3.3, 4.9, 6.1], "r²SCAN+rVV10": [0.9, 3.0, 4.4], "optB88-vdW": [3.4, 5.1, 6.2], "RPBE": [0.0, 2.2, 3.8], "range": [3.4, 2.9, 2.4], "range_without_RPBE": [2.5, 2.1, 1.8]}}}, "in_rev-vdW-DF2": {"apart": {"Mo(cyclo[CCHCHCHCH])(Cp)*": "Mo to 1 Mo and 2 Si; C to 2 Mo", "Mo(Cp)*": "Mo to 3 Mo and 3 Si", "cyclo[CCHCHCHCH]*": "C to 1 Mo and 1 Si; C to 1 Mo; C to 1 Si"}, "along_the_path": {"before": {"eV_against_the_top_on_the_structures_mesh": -0.7, "parting_Mo1–C12_Å": 2.23, "bonded": "Mo to 3 Mo and 3 Si; C to 1 Mo (×2)"}, "top": {"eV_against_the_top_on_the_structures_mesh": 0.0, "parting_Mo1–C12_Å": 3.04, "bonded": "Mo to 3 Mo and 3 Si; C to 2 Mo; C to 1 Mo"}, "after": {"eV_against_the_top_on_the_structures_mesh": -0.52, "parting_Mo1–C12_Å": 3.54, "bonded": "Mo to 3 Mo and 3 Si; C to 2 Mo; C to 1 Si; C to 1 Mo"}}, "at_the_top": {"bonds_to_the_slab_Å": {"Mo1–Si(s)": [2.43, 2.47, 2.51], "Mo1–Mo(s)": [3.03, 3.1, 3.14], "C12–Mo(s)": [2.12, 2.61], "C19–Mo(s)": [2.35]}, "own_bonds_Å": {"Mo1–C2": 2.32, "Mo1–C4": 2.33, "C2–C4": 1.43, "Mo1–C6": 2.35, "C4–C6": 1.43, "Mo1–C8": 2.35, "C6–C8": 1.42, "Mo1–C10": 2.34, "C2–C10": 1.43, "C8–C10": 1.43, "C12–C13": 1.45, "C13–C15": 1.4, "C15–C17": 1.4, "C12–C19": 1.46, "C17–C19": 1.43}, "bader_charge_e": -0.35, "bader_charges_e": {"Mo1": 0.64, "C2": -0.13, "C4": -0.13, "C6": -0.12, "C8": -0.12, "C10": -0.12, "C12": -0.42, "C13": -0.08, "C15": -0.05, "C17": -0.08, "C19": -0.22}, "work_function_eV": {"clean": 4.94, "with_it": 4.41}, "d_band_centre_of_the_bonded_atoms_when_clean_eV": -0.34, "largest_move_of_a_slab_atom_Å": 0.18, "wavenumbers_cm-1": "147i 61 79 91 102 109 147 157 181 204 232 314 337 344 353 562 581 585 599 714 729 777 791 802 808 811 816 828 829 876 889 900 986 990 995 1023 1041 1044 1049 1088 1103 1115 1239 1241 1268 1343 1349 1386 1404 1404 1408 3077 3096 3107 3120 3129 3131 3146 3151 3158", "structure_Å": "Mo1 0.00 0.00 0.95; C2 -1.19 -1.15 2.59; H3 -1.95 -1.88 2.34; C4 0.20 -1.42 2.79; H5 0.68 -2.39 2.71; C6 0.84 -0.19 3.14; H7 1.90 -0.06 3.35; C8 -0.14 0.84 3.15; H9 0.03 1.88 3.39; C10 -1.40 0.25 2.81; H11 -2.36 0.76 2.80; C12 3.03 0.24 0.97; C13 4.00 0.95 1.79; H14 4.20 2.02 1.74; C15 4.68 0.05 2.62; H16 5.48 0.30 3.31; C17 4.19 -1.25 2.37; H18 4.46 -2.15 2.91; C19 3.17 -1.16 1.36; H20 2.34 -1.85 1.33; Mo(s) -0.28 0.71 -1.98; Si(s) 0.81 -1.45 -0.93; Mo(s) 2.34 0.98 -0.89; Mo(s) -1.96 -1.40 -1.00; Si(s) 0.19 2.32 0.11; Si(s) -1.95 1.09 0.01; Mo(s) 3.68 -1.44 -0.92"}}, "notes": ["Whatever has over nine atoms other than H is in a wider cell than the rest. Each energy is taken against its own cell's clean slab."], "run_times": ["a search for a fragment's poses with the learned potential PET-MAD (110 atoms): 1,391 s on 16 vCPUs (AMD EPYC).", "a search for a step's saddles with the learned potential PET-MAD (110 atoms): 2,015 s on 16 vCPUs (Intel Xeon).", "rev-vdW-DF2 search for a saddle and its ends in our DFT code, with the learned potential PET-MAD choosing the steps, 2 runs (110 atoms): 1,104 to 11,014 s each on 16 vCPUs (Intel Xeon).", "rev-vdW-DF2 relaxation of a slab in our DFT code (90 atoms): 49 s on 16 vCPUs (AMD EPYC).", "rev-vdW-DF2 single point on a slab in our DFT code, with a search for lower electronic states, 3 runs (90 to 110 atoms): 79 to 846 s each on 16 vCPUs (AMD EPYC, Intel Xeon).", "r²SCAN+rVV10 single point on a slab in our DFT code, with a search for lower electronic states, 2 runs (90 to 110 atoms): 182 to 381 s each on 16 vCPUs (AMD EPYC, Intel Xeon).", "optB88-vdW single point on a slab in our DFT code, with a search for lower electronic states, 2 runs (90 to 110 atoms): 60 to 248 s each on 16 vCPUs (AMD EPYC, Intel Xeon).", "RPBE single point on a slab in our DFT code, with a search for lower electronic states, 2 runs (90 to 110 atoms): 86 to 108 s each on 16 vCPUs (AMD EPYC).", "searches for saddles and their ends with a learned potential, and not DFT (110 atoms): 35 s on one shared H100.", "rev-vdW-DF2 force constants of an adsorbate by finite differences in our DFT code, 4 runs (110 atoms): 753 to 2,042 s each on 16 vCPUs (AMD EPYC, Intel Xeon)."]}